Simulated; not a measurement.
{"formula": "Ca2NiRhZn", "space_group": "Imm2", "property": "Bader charges", "method": {"name": "r²SCAN, with Bader's analysis of the density", "program": "our DFT code", "known_error": "In our tests on over 100 crystals, our DFT code's and VASP's mean charges of an element differed by 0.01 e in the median, and by about 0.3 e at most, in perchlorates, where our DFT code's match a calculation with all the electrons."}, "notes": ["A Bader charge is not an oxidation state: in a salt it's usually smaller, and in an alloy it also counts how the atoms share the space.", "Our own script averages the atoms' charges, and gives any maximum of the density on a bond between two like atoms of a non-metal or metalloid to those atoms.", "Electrons between the atoms, as in an electride, count as an atom's unless the density has a maximum there."], "structure": {"cell": {"a": 4.119, "b": 8.709, "c": 5.423}, "sites": [["Ca", "4d", 0, 0.2994, 0], ["Ni", "2a", 0, 0, 0.2561], ["Rh", "2a", 0, 0, 0.7249], ["Zn", "2b", 0, 0.5, 0.502]], "relaxed_in": "r²SCAN", "starting_structure": "a calculated one from the Open Quantum Materials Database"}, "values": {"mean_charges_e": {"Ca": 1.29, "Ni": -0.87, "Rh": -1.42, "Zn": -0.3}, "mean_basin_volumes_Å3": {"Ca": 14.2, "Ni": 21.3, "Rh": 27.5, "Zn": 20.1}}, "ground_state": {"method": "r²SCAN", "program": "our DFT code", "energy_above_hull_meV_per_atom": 0, "magnetic_order": "none"}, "run_times": {"this_property": ["Our DFT code, r²SCAN single point with Bader charges (5 atoms, 864 k-points): 29 s on 4 vCPUs (AMD EPYC)."]}}